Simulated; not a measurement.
{"formula": "Co3Rh2Ga8", "space_group": "Cmmm", "property": "optical response and colour of a metal", "method": {"name": "r²SCAN", "program": "dft", "known_error": "In our tests on 21 metals, its reflectance near 633 nm missed the measured one by 4 percentage points in the median, but by 19 to 28 in copper, TiN and AuAl₂, and in an earlier test by 38 in VN."}, "notes": ["The spectrum is that of independent particles, without local fields or spin–orbit coupling. The free electrons' damping isn't calculated, but taken as 0.1 eV. The transitions between bands are smeared by 0.1 eV, and their lifetimes, which would smooth peaks and dips, are left out.", "A reflectance is a flat surface's at normal incidence, and the colour is that of its mirror reflection in daylight. They and ε are means over polarisations. The film is free-standing and has that mean ε, and the sunlight is AM1.5G. The sphere is far smaller than the wavelength, and a value for a range is a mean over photon energy.", "The lowest plasmon is taken as the first energy at which ε₁ rises through zero with an ε₂ under 2, or under 5 if that zero is sharp. The strongest peak of energy loss can lie far higher. Over 8 eV ε₁ often grazes zero, so the plasmon can be many eV wide, and another zero could have counted. Its energy hasn't been tested against measurement.", "The remaining notes are on the crystal's structure and ground state.", "r²SCAN puts the magnetic metals Cr, Fe and Co too low in energy beside many of their compounds, so one that has been made can seem unstable, most of all where that element is among its competing phases."], "values": {"unscreened_plasma_energy_of_free_electrons_eV": 4.5, "least_unscreened_plasma_energy_over_polarisations_eV": 3.45, "polarisation_of_plasmon_and_onset": "along c", "lowest_plasmon_eV": 15.88, "interband_onset_eV": null, "reflectance_percent": {"450 nm": 42, "550 nm": 52, "633 nm": 57, "650 nm": 58}, "permittivity_at_633_nm": {"ε1": -5.1, "ε2": 15}, "interband_ε2": {"0.5 eV": 58, "0.75 eV": 38, "1 eV": 40, "1.25 eV": 32, "1.5 eV": 23, "2 eV": 14, "3 eV": 11, "5 eV": 7.6}, "plasmonic_quality_−ε1/ε2_at_633_nm": 0.34, "colour_CIELAB": {"L*": 77, "a*": 0, "b*": 9, "C*": 9}, "sunlight_absorbed_by_an_opaque_piece_percent": 40, "daylight_through_a_10_nm_film_percent": 32, "width_of_hyperbolic_range_eV": 0.0, "absorption_of_a_small_sphere_in_water_um2_per_um3": {"400 to 700 nm": 20, "700 to 1350 nm": 5.2}, "mean_interband_ε2_from_800_to_2500_nm": 36}, "structure": {"cell": {"a": 8.005, "b": 11.67, "c": 4.033}, "sites": [["Co", "2a", 0, 0, 0], ["Co", "4h", 0.2392, 0, 0.5], ["Rh", "4i", 0, 0.2447, 0], ["Ga", "4j", 0, 0.1244, 0.5], ["Ga", "4j", 0, 0.3869, 0.5], ["Ga", "8p", 0.2366, 0.3832, 0]], "relaxed_in": "r²SCAN", "starting_structure": "a calculated one from the Alexandria database"}, "ground_state": {"method": "r²SCAN", "program": "dft", "energy_above_hull_meV_per_atom": 65, "magnetic_order": "none"}, "notes_on_the_results": {"notes": ["The free electrons' plasma energy is 4.50 eV (4.5 along a, 3.5 along b and 5.3 along c). The plasmon is given for light polarised along c, where the crystal conducts best. That polarisation's ε₁ first rises through zero at 2.72 eV, but with an ε₂ of 9.6 that is too damped to count as a plasmon. The lowest zero that is sharp, or has little loss, is the plasmon at 15.88 eV.", "For light polarised along c, the ε₂ of the transitions between bands is already over 1 at 0.3 eV, the lowest energy that is looked at, so no onset is given. A clear window, in which it stays under 1 just above the plasmon, is looked for only where the plasmon lies under 5 eV.", "The absorption of a small sphere of it in water has no strong, clear peak between 0.5 and 5 eV, but rises to 56 μm² per μm³ by 5 eV. The sphere's plasmon needs ε₁ near −3.5 and a small ε₂.", "From 3.60 eV to 4.60 eV, ε₁ is negative for one polarisation and positive for another, and that is the widest of several such stretches. But to count as hyperbolic it has to be larger in size than ε₂ in both, and no such range is 0.05 eV wide. Within that stretch it comes nearest at 4.37 eV, where ε is 0.46 + 10i along a, −0.21 + 9.7i along b and −0.48 + 10i along c."]}, "run_times": {"this_property": ["r²SCAN single point with independent-particle optics (13 atoms, 324 k-points, 180 bands, k·p interpolation between the k-points): 8.1 min on 4 vCPUs (Intel Xeon)."]}}